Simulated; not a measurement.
{"formula": "La4IrGa12", "space_group": "Im-3m", "property": "relaxed structure and formation energy", "method": {"name": "r²SCAN", "program": "dft", "known_error": "On alloys and other crystals with few anions or none in our tests, it missed measured formation enthalpies by 0.05 eV per atom and volumes by 1.5% on average. Its competing phases and elements may have used any of our builds. Put on one zero, their energies agreed within 0.13 meV per atom in nine of ten, but about one magnetic run in fifty ended in another state."}, "notes": ["A learned potential took the relaxation's first steps, and DFT finished it. No distortion of lower symmetry was looked for, except any that an order of spins or orbitals brings, so the crystal may be unstable against one.", "The values with spin–orbit coupling rest on a further run, with no atom moved. All the others leave it out.", "The hull is built from a list of measured and predicted phases of these elements, in the same method. Most of those were relaxed by a learned potential and then loosely by DFT, which in a few left the potential's cell as it was.", "In our tests the cohesive energies of 22 transition metals missed by 0.4 eV per atom on average, and a compound carries its elements' errors in proportion.", "The states at the Fermi level are averaged over about 0.1 eV.", "A label such as Ga1 counts that element's sites, in the structure's order.", "The formation energy is relative to double hcp La, fcc Ir and α-Ga.", "Our list of phases has no other structure of this formula, so none was compared."], "structure": {"cell": {"a": 8.866}, "sites": [["La", "8c", 0.25, 0.25, 0.25], ["Ir", "2a", 0, 0, 0], ["Ga", "12d", 0.25, 0, 0.5], ["Ga", "12e", 0.2921, 0, 0]], "relaxed_in": "r²SCAN", "before_relaxation": {"source": "a calculated one from the Alexandria database", "space_group": "Im-3m", "cell": {"a": 8.909}, "sites": [["La", "8c", 0.25, 0.25, 0.25], ["Ir", "2a", 0, 0, 0], ["Ga", "12d", 0.25, 0, 0.5], ["Ga", "12e", 0.2914, 0, 0]]}}, "values": {"formation_energy_eV_per_atom": -0.627, "energy_above_hull_meV_per_atom": 99, "cohesive_energy_eV_per_atom": 3.97, "band_gap_eV": 0.0, "states_at_fermi_level_per_eV_per_atom": 0.36, "unenhanced_sommerfeld_coefficient_mJ_per_K2_per_mol_of_atoms": 0.86, "density_g_per_cm3": 7.55, "volume_Å3_per_atom": 20.5, "magnetic_order": "none", "formation_energy_with_spin_orbit_eV_per_atom": -0.625, "band_gap_with_spin_orbit_eV": 0.0, "states_at_fermi_level_with_spin_orbit_per_eV_per_atom": 0.37, "dimensions_of_bonding": 3, "is_polar": false, "nearest_neighbours_Å": {"Ir–Ga": 2.59, "Ga–Ga": 2.88, "La–Ga": 3.13}, "neighbours": {"La": "12 Ga (6 at 3.13 and 6 at 3.16 Å) [cuboctahedron]", "Ir": "6 Ga at 2.59 Å [octahedron]", "Ga1": "8 Ga (4 at 2.88 and 4 at 3.13 Å) and 4 La at 3.13 Å [cuboctahedron]", "Ga2": "1 Ir at 2.59 Å, 4 Ga at 2.88 Å and 4 La at 3.16 Å"}, "shortest_distances_of_other_pairs_Å": {"La–Ir": 3.84}, "lowest_mixture_of_other_formulas": [{"formula": "La3Ga8", "space_group": "Immm", "share_of_atoms": 0.71, "formation_energy_eV_per_atom": -0.727, "structure_is_from": "Alexandria"}, {"formula": "La2Ir3Ga9", "space_group": "Cmcm", "share_of_atoms": 0.266, "formation_energy_eV_per_atom": -0.731, "structure_is_by_analogy": true}, {"formula": "La2IrGa10", "space_group": "I4/mmm", "share_of_atoms": 0.025, "formation_energy_eV_per_atom": -0.597, "structure_is_by_analogy": true}], "energy_above_that_mixture_meV_per_atom": 99}, "notes_on_the_results": {"notes": ["No moments survive from a start with parallel spins."]}, "run_times": {"relaxation_and_ground_state": ["The learned potential PET-MAD, first guess at the structure, which DFT may not use (17 atoms): 10 s on 4 vCPUs (AMD EPYC).", "r²SCAN single point, 4 runs (17 atoms): from 13 s (3×3×3 k-mesh, spin-polarised) to 15 s (5×5×5 k-mesh, spin-polarised, light settings) on 4 vCPUs, summing to 57 s.", "r²SCAN relaxation (17 atoms, 5×5×5 k-mesh, 4 steps): 7 s on 16 vCPUs (AMD EPYC).", "r²SCAN single point with band energies (17 atoms, 5×5×5 k-mesh, bands at 47 k-points): 13 s on 16 vCPUs (AMD EPYC).", "r²SCAN single point with density of states (17 atoms, 4×4×4 k-mesh, 8×8×8 k-mesh for the density of states): 19 s on 4 vCPUs (AMD EPYC).", "r²SCAN+SOC single point with density of states (17 atoms, 4×4×4 k-mesh, 8×8×8 k-mesh for the density of states): 23 s on 16 vCPUs (AMD EPYC).", "Together these used 17 vCPU-minutes."]}}